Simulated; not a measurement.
{"formula": "CrFe2Pt9", "space_group": "P4/mmm", "property": "magnetocrystalline anisotropy and orbital moments", "method": {"name": "r²SCAN with spin–orbit coupling, in the projected form, by second variation, summed by tetrahedra", "program": "dft", "known_error": "On 20 ferromagnetic metals in our tests, given their measured structures and orders, it had the measured easy direction for 16 and the anisotropy constant within a factor of two for 10, but another order can reverse its sign. r²SCAN has no unique form for spins that can tilt. On 60 random magnets with small cells, in the DFT code but with smearing, older PAW data and coarser k-meshes, the spin–orbit part in its multicollinear form, which we trust less, differed from the projected form's by a median of 21%, and had the other sign for 6. In the projected form, second variation came within 10% of self-consistent runs for 56 of the 58 of those that had both."}, "notes": ["With so heavy an element, second variation can be a third off a self-consistent result.", "The anisotropy is for 0 K, and includes the dipolar energy. We haven't tested the orbital moments against measurements.", "The remaining notes are on the crystal's structure and ground state.", "r²SCAN can give a metal moments that are too large, or that the real one lacks, and can choose the wrong order."], "structure": {"cell": {"a": 3.899, "c": 11.62}, "sites": [["Cr", "1a", 0, 0, 0], ["Fe", "2g", 0, 0, 0.3331], ["Pt", "1c", 0.5, 0.5, 0], ["Pt", "2e", 0, 0.5, 0.5], ["Pt", "2h", 0.5, 0.5, 0.3345], ["Pt", "4i", 0, 0.5, 0.1694]], "relaxed_in": "r²SCAN", "starting_structure": "a calculated one from the Alexandria database"}, "values": {"anisotropy_constant_MJ_per_m3": 2.79, "anisotropy_energy_meV_per_magnetic_atom": 1.0, "easy_axis": "c", "direction_is_clear_of_the_k_point_error": true, "orbital_moments_μB": {"spins along c": {"Cr": 0.064, "Fe": 0.056}, "spins along a": {"Cr": 0.065, "Fe": 0.067}}}, "ground_state": {"method": "r²SCAN", "program": "dft", "energy_above_hull_meV_per_atom": 0, "magnetic_order": "antiferromagnetic"}, "notes_on_the_results": {"notes": ["In the calculated order, spins are parallel out to 3.88 Å, and opposed in all of the Cr–Cr pairs at 3.90 Å and in all of the Fe–Fe pairs at 3.90 Å. The real crystal's pattern can be another.", "Spin–orbit coupling is added to the collinear state by second variation. In r²SCAN the spin moments within atomic spheres are Cr ±3.29, Fe ±3.58 μB. The magnetic atoms are taken to be those of Cr and Fe.", "The easy axis is c. Spins at right angles to it, along a, cost 1.02 meV per magnetic atom more, so K = 2.79 MJ/m³, to within about 0.14 from the k-points and how they are summed.", "In meV per magnetic atom, the energy along a less that along c is made of +1.07 from spin–orbit coupling in second variation with smearing, −0.09 from removing the smearing and +0.04 from the dipolar fields between the atoms (without a sample's shape). Half the change in each element's spin–orbit energy is Cr −0.02, Fe −0.11, Pt +1.24. That splits what two elements cause together equally between them, and would add up to the first part if second order were exact.", "Orbital moments are means over a site's atoms, projected on orthogonalised (Löwdin) atomic orbitals, in second variation, and positive where parallel to the atom's spin.", "The dipolar part is summed over the spin density of the run without spin–orbit coupling. It leaves out each atom's field on itself, taking an atom to be all the points that lie nearest to it.", "In its projected form, r²SCAN sees the spin density only along the direction that is being tested, so a tilt of the spins away from that direction has no exchange field.", "The finest k-mesh has 1,024 points. The directions' energies are summed on it by tetrahedra, which have no smearing but converge more slowly with the k-mesh. The density, the spin and orbital moments and the elements' shares have a Gaussian smearing of 0.1 eV. The PAW data and the cutoff, of 627 eV, are the defaults of the DFT code."]}, "run_times": {"this_property": ["r²SCAN single point (24 atoms, 128 k-points, spin-polarised): 57 s on 8 vCPUs (Intel Xeon).", "NumPy and SciPy, dipolar sum over the spin density: 16 s on 8 vCPUs (Intel Xeon).", "r²SCAN single point with force-theorem magnetic anisotropy, continued from the converged state, 2 runs (24 atoms, 128 k-points, spin-polarised): 3.3 min and 9.3 min (1,024-point k-mesh for the non-self-consistent bands) on 8 vCPUs (Intel Xeon).", "Together these used 1.8 vCPU-hours."]}}